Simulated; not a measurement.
{"formula": "Sr6TiO8", "space_group": "Fm-3m", "property": "point defect", "of": {"defect": "Cl on O's site", "site": ["O", "24e", 0.203, 0, 0]}, "method": {"name": "r²SCAN supercell at one k-point, searched from several starting structures in PBEsol, relaxed in VASP, given its energies by single points in our DFT code, corrected for its size, and set against HSE06's band edges", "program": "VASP 6.6.1 for the supercells' structures, with our DFT code for their energies, our DFT code for the band edges and the permittivity, and pydefect 0.10.1 for the correction", "known_error": "Twenty donors' levels were 0.15 eV from measured ones on average, but the seven deeper than 0.1 eV were 0.4 off and the worst 1.4; formation energies were 0.5 eV off for Schottky and Frenkel pairs, nearly all in halides, and a like calculation of neutral oxygen vacancies was 0.8 eV off. All those tests but the oxygen vacancies' had VASP's energies for the supercells, and not our DFT code's. The cells weren't relaxed again in our DFT code, which would usually change the energies only slightly. A capture's relaxation and emission peak are more sensitive to that."}, "notes": ["Only the nearest neighbours are listed, so longer bonds may be left out. In such a compound of Ti, HSE06's gap may be too wide as well as too narrow, and the levels' depths err with it. The edges' error also passes into the formation energies of charged states, and of those with a shallow or localised carrier.", "The remaining notes are on the crystal's structure and ground state.", "In a wide-gap oxide of Ti, V, Nb, Ta, Mo or W, the gap in r²SCAN is typically 0 to 15% below the measured edge of absorption, by our tests."], "caution": "Some of these results are doubtful; see the notes after them.", "structure": {"cell": {"a": 10.024}, "sites": [["Sr", "24d", 0, 0.25, 0.25], ["Ti", "4a", 0, 0, 0], ["O", "8c", 0.25, 0.25, 0.25], ["O", "24e", 0.203, 0, 0]], "relaxed_in": "r²SCAN", "starting_structure": "a guess, made by putting other elements into a structure that a learned potential had relaxed, and scaling its cell"}, "values": {"host_band_gap_eV": 4.75, "stable_charges": [1, 0], "further_charges_may_be_stable": true, "transition_levels": [{"charges": "+1/0", "above_valence_band_eV": 3.74, "below_conduction_band_eV": 1.0, "kind": "electron localised at the defect"}], "formation_energy_with_fermi_level_at_valence_band_top_eV": {"+1": -3.75, "0": -0.01}, "formation_energy_with_fermi_level_in_mid_gap_eV": -1.38, "growth_for_these_energies": {"favours_the_defect": "most", "chemical_potentials_from_elements_at_0_K_eV": {"Cl": -4.25, "O": -5.69}, "in_equilibrium_with": ["the phases into which the crystal would decompose, in its place", "solid SrO from the Materials Project", "solid Sr₂TiO₄ from the Materials Project", "solid Ti₃O from the Materials Project", "solid Sr₄OCl₆ from the Materials Project"]}, "unpaired_electrons": {"+1": 0, "0": 1}, "capture_of_a_carrier": {"charge_before": 0, "captures": "hole", "zero_phonon_line_eV": 3.74, "relaxation_energy_eV": 1.26, "mean_phonon_energy_meV": 59, "huang_rhys_factor": 21.3, "classical_barrier_to_nonradiative_capture_eV": 1.23, "emission_peak_if_radiative_eV": 2.49, "emission_width_at_300_K_eV": 0.71}}, "ground_state": {"method": "r²SCAN", "program": "our DFT code", "energy_above_hull_meV_per_atom": 74, "magnetic_order": "none"}, "notes_on_the_results": {"notes": ["Charges from +1 to −1 were calculated, in a supercell of 60 atoms whose images lie 10.0 Å apart. There, at one mean-value k-point, away from Γ, VASP relaxed ten defect structures with PBEsol, and then, with r²SCAN, the best at each charge that the defect held. A relaxation stops, often at its first step in the second functional, once it is predicted to gain under 4 meV more in the first or 8 meV in the second, and that gain is counted. One that runs out of steps may have up to 50 meV left. The size correction (after Kumagai and Oba) uses a static permittivity of 21. Of two sites it is on the one that is lowest at a charge of +1, by 2.38 eV in PBEsol. Its other charges were started only there, and on another site its levels may differ.", "Aligned by the mean electrostatic potential, HSE06's valence-band top lies 0.73 eV below r²SCAN's, and its conduction-band bottom 0.30 eV above r²SCAN's, whose gap is 3.71 eV with the supercell's settings. Unless it is said below, a deep level stays put while those edges move, so its depth changes by that edge's shift.", "The formation energies and levels are from single points in our DFT code with r²SCAN, at the same k-point, on the structures that VASP relaxed: the perfect cell's and the defect's at a charge of +1, and also as the trapped electron distorts it. The elements' energies are our DFT code's too, as the chemical potentials are. The structures, the spins, the orbitals that decide which states count and the relaxation that follows a capture are VASP's. So are r²SCAN's own gap and band edges above, and the energy by which the perfect crystal traps a carrier, which therefore compares only roughly with the energies here.", "At the level (+1/0) the electron is localised on a single Ti (one with 5 O neighbours). Its energy is taken from the orbital that it fills, in the distorted cell with that orbital empty, since r²SCAN would spread it out, and moves with the conduction-band bottom from r²SCAN to HSE06. It isn't known whether the defect can turn negative, since no starting structure put a second electron into the first one's distortion.", "At a charge of +1, it has 4 Sr at 2.90 Å and 4 O at 3.32 Å, where O had 1 Ti at 2.04 Å and 4 Sr at 2.55 Å (of which 1 Ti is now 3.99 Å away), and lies 1.6 Å off the site. At a charge of 0 the defect has the localised electron. 85% of its orbital is on one Ti. The Ti's 5 bonds to O, of 1.83 to 1.98 Å, lengthen by between 0.01 and 0.19 Å.", "These energies put the crystal 74 meV per atom above its competing phases of other formulas, so it is taken as level with them, which narrows the chemical potentials' range or fixes them.", "At a charge of 0 the defect can capture a hole from the valence-band top, which frees 3.74 eV. The atoms then move, by 2.0 amu^½ Å in mass-weighted distance, and give 1.26 eV to phonons, so the emission peaks at 2.49 eV. Of that relaxation, 0.42 eV is the correction for the cell's size, mostly for the ions' polarisation beyond it. The motion and its forces are only those within the cell. By the forces that set off that motion, the phonons' mean energy is 59 meV, and so the Huang–Rhys factor is 21. That makes the band 0.64 eV wide at half its height in the cold, and 0.71 eV at 300 K. The two states' parabolas cross 1.2 eV up, which is the classical barrier to capture without light. Any error in HSE06's gap passes into these energies. Stiff modes rule the phonons' mean energy, so the Huang–Rhys factor is a lower bound. The hole is taken from its band's edge, though by this method it first traps itself in this crystal, by 0.67 eV, which would lower the zero-phonon line by as much. In our tests in GaN, this method's emission peaks were 0.15 to 0.9 eV too low.", "At a charge of −1 the extra electrons spread widely from each of the search's usual starting structures that settled in PBEsol, whose conduction band lies too low. So three distorted starting structures were relaxed again at a k-point where that band lies 0.18 eV higher. None gave a settled structure with those electrons localised in the gap. A DX centre isn't ruled out.", "By this method an electron also traps itself in the perfect crystal, by 0.81 eV, so no more than the rest of its depth binds it to the defect.", "Cl₂ and O₂ are taken as no richer than at 1000 K and 1 bar, and all else is at 0 K. With the Fermi level less than 3.75 eV above the valence-band top its energy is below zero, so it would form until it had pushed the Fermi level back. No growth is in equilibrium with so unstable a crystal. Its own atoms' chemical potentials are on average 0.07 eV higher than those that are used, and one element's may be many times that, which would shift the formation energies, but not the levels. The supercell's shape and volume were held, and the strain around this Cl reaches its images, so the formation energies may be too high or too low. When neutral it costs about nothing, so it mixes freely with the host."]}, "run_times": {"this_property": ["Our DFT code, r²SCAN single point (15 atoms, 4×4×4 k-mesh): 6 s on 4 vCPUs (AMD EPYC).", "Our DFT code, HSE06 single point with band energies (15 atoms, 3×3×3 k-mesh, bands at 1 k-point): 20 s on 16 vCPUs (AMD EPYC).", "Our DFT code, r²SCAN single point with band energies (15 atoms, 4×4×4 k-mesh, bands at 4 k-points): 7 s on 4 vCPUs (AMD EPYC).", "Our DFT code, r²SCAN DFPT Γ-point phonons, permittivity and Born charges with their ground state (15 atoms, 4×4×4 k-mesh, further k-points of its own for the field's response): 46 s on 16 vCPUs (AMD EPYC).", "pydefect, finite-size charge corrections, 14 runs: 2 to 4 s each on 4 vCPUs (AMD EPYC), summing to 35 s.", "Our DFT code, r²SCAN single point, 3 runs (60 atoms, 1 k-point): from 22 s to 51 s (charged cell) on 4 vCPUs (Intel Xeon), summing to 2.0 min.", "Our DFT code, r²SCAN single point with band energies (15 atoms, 4×4×4 k-mesh, bands at 14 k-points): 20 s on 4 vCPUs (Intel Xeon).", "Its runs, timed or not, include those on the perfect crystal, and any on an element, but not those behind its hull of competing phases."]}}